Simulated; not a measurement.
{"formula": "NaSr2IrO6", "space_group": "P2_1/c", "property": "orbital make-up of the electronic states", "method": {"name": "r²SCAN, with Löwdin's projections of the states", "program": "our DFT code", "known_error": "In our tests on 61 crystals, our DFT code and VASP agreed within 0.05 eV on a centre and 1 point on a share nine times in ten, but another choice of orbitals often changes a share by 10 to 60% of itself, and typically moves a centre by 0.1 eV, or by 0.3 for an early metal's d and 0.7 for a metal's p."}, "notes": ["Our DFT code projects the states on free atoms' orbitals, made orthogonal by Löwdin's method, and our own script averages over energy, so counts and shares are approximate.", "A shell's centre is the mean energy of the middle 80% of its filled states, over all its element's atoms, and its marks are the means around their 10% and 90% points. Its count includes its share of the bonds, so a formally empty shell has one too.", "What a shell has below the lowest energy that is counted, as in the 2s bands of N, O and F, is left out, so its count can be short.", "Energies are from the valence-band top, and states are counted down to −12 eV. A shell may have gaps between its marks, so its centre is a mean and needn't be a level. Weight in a distant band can pull a mark far out, and the centre too.", "The shares of the highest filled and the lowest empty state are means over any states that are degenerate with them. Those within 0.3 eV can differ, since a flatter band nearby can outweigh that state.", "The rest of the states lies in shells that aren't named, such as most elements' outer s, or in no orbital, as between the atoms. Most metals' empty p shells aren't projected on, so their neighbours' counts and shares take in part of that weight.", "The empty d shell of Sr is projected on for the shares, and not for the counts.", "The d shell of Sr is wide enough to take in part of the neighbours' states, so its weight in the filled states can be too high.", "These states are calculated without spin–orbit coupling, which would split Ir 5d.", "The remaining notes are on the crystal's structure and ground state.", "The magnetic orders were compared without spin–orbit coupling, which is strong on Ir, and can change which is lowest.", "r²SCAN can choose the wrong magnetic order, or give one to a crystal that really has none."], "caution": "The crystal's structure or ground state is in some doubt; see the notes after the results.", "values": {"filled_shells": {"Ir 5d": {"electrons_per_atom": 5.8, "centre_eV": -5.75, "lower_mark_eV": -6.5, "upper_mark_eV": -1.5}, "O 2p": {"electrons_per_atom": 5.0, "centre_eV": -2.5, "lower_mark_eV": -5.8, "upper_mark_eV": -0.9}}, "shares_within_0.3_eV_of_the_valence_band_top_percent": {"O 2p": 57, "Ir 5d": 35, "Sr 4d": 4, "the rest": 3}, "shares_within_0.3_eV_of_the_conduction_band_bottom_percent": {"O 2p": 59, "Ir 5d": 35, "Sr 4d": 3, "the rest": 3}, "shares_of_the_highest_filled_state_percent": {"O 2p": 59, "Ir 5d": 34, "Sr 4d": 4, "the rest": 3}, "shares_of_the_lowest_empty_state_percent": {"O 2p": 57, "Ir 5d": 36, "Sr 4d": 4, "the rest": 3}}, "structure": {"cell": {"a": 5.693, "b": 5.858, "c": 9.844, "beta": 125.16}, "sites": [["Na", "2a", 0, 0, 0], ["Sr", "4e", 0.2361, 0.0534, 0.7479], ["Ir", "2d", 0.5, 0, 0.5], ["O", "4e", 0.1883, 0.184, 0.4596], ["O", "4e", 0.2792, 0.7331, 0.4564], ["O", "4e", 0.3508, 0.0223, 0.2725]], "relaxed_in": "r²SCAN", "starting_structure": "a calculated one from the Alexandria database"}, "ground_state": {"method": "r²SCAN", "program": "our DFT code", "energy_above_hull_meV_per_atom": 0, "magnetic_order": "antiferromagnetic"}, "notes_on_the_results": {"notes": ["The remaining notes are on the crystal's structure and ground state.", "The ground state's band edges weren't searched for again with spin–orbit coupling, so its gap with that may be too wide.", "Without a U, the gap in r²SCAN of a compound with moments on an open d shell can be several times too narrow."]}, "run_times": {"this_property": ["Our DFT code, r²SCAN single point with density of states, 2 runs (40 atoms, 80 k-points, 360-point k-mesh for the density of states, spin-polarised): 2.6 to 3.4 min each on 16 vCPUs.", "Of these, the runs added for the analysis of the shells (methods run: r²SCAN) used 41 vCPU-minutes.", "Of these, the runs added for the analysis of the band edges (methods run: r²SCAN) used 54 vCPU-minutes.", "A calculation may also rest on runs that weren't added for it."]}}